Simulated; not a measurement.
{"formula": "Pd3Tl2S2", "space_group": "R-3m", "property": "surface energy and work function", "of": {"face": "(1 0 -1 1)", "termination": "half a plane of PdTl, with S at 1.05 Å beneath it as cut"}, "method": {"name": "r²SCAN on a slab", "program": "dft", "known_error": "In our r²SCAN tests, work functions were 0.2 eV too low on average and up to 0.7 (37 faces of 16 crystals), and five elements' mean surface energies within 21% of measurement; compounds' are untested."}, "notes": ["The surface stress is rough: in our test on one face of a metal, it went from 0.8 to 1.9 N/m with the mesh and the thickness.", "The cut leaves half of one plane on each side, and a face that ends in a whole plane can have very different values.", "The cut breaks 10.2 Pd–Tl (2.91 to 2.94 Å), 6.8 Pd–Pd (2.94 Å), 3.4 Pd–S (2.34 Å) and 3.4 Tl–S (3.11 Å) bonds per nm², for the two new faces together.", "The slab is bare and stoichiometric. A learned potential (PET-OMat) chose its cut and starting positions, from which r²SCAN relaxed it. A reconstruction may have been missed, and no other thickness was tried.", "The values leave out spin–orbit coupling."], "values": {"surface_energy_J_per_m2": 0.76, "work_function_eV": 4.74, "tensile_surface_stress_averaged_over_directions_N_per_m": 0.7, "outer_atoms_move_out_from_slab_middle_A": {"Tl": -0.1, "Pd": -0.27}}, "structure": {"cell": {"a": 5.887, "c": 14.14}, "sites": [["Pd", "9d", 0.5, 0, 0.5], ["Tl", "3a", 0, 0, 0], ["Tl", "3b", 0, 0, 0.5], ["S", "6c", 0, 0, 0.2802]], "relaxed_in": "r²SCAN", "starting_structure": "a calculated one from the Materials Project", "slab": {"atoms": 42, "thickness_A": 14.4, "surface_cell": {"a": 5.89, "b": 10.02, "gamma": 90.0}}}, "ground_state": {"method": "r²SCAN", "program": "dft", "energy_above_hull_meV_per_atom": 0, "magnetic_order": "none"}, "notes_on_the_results": {"notes": ["Another cut of this face gives 0.81 J/m², as the mean of its two sides."]}, "run_times": {"this_property": ["The learned potential PET-OMat, first guess at the structure, which DFT may not use (7 atoms): 8 s on 4 vCPUs (Intel Xeon).", "The learned potential PET-OMat, screening and relaxations of candidate slabs, 3 runs (at most 112 atoms): from 56 s (1 face) to 5.8 min (12 faces) on 16 vCPUs, summing to 8.0 min.", "r²SCAN relaxation in a fixed cell (21 atoms, 49 k-points, cell with vacuum, 4 steps): 38 s on 4 vCPUs (Intel Xeon 6975P-C).", "r²SCAN relaxation in a fixed cell, 6 runs (cell with vacuum): from 44 s (21 atoms, 49 k-points, 5 steps) to 5.3 min (56 atoms, 28 k-points, 6 steps) on 16 vCPUs, summing to 14 min.", "r²SCAN single point, 4 runs: from 28 s (7 atoms, 1,400 k-points) to 2.1 min (7 atoms, 1,600 k-points) on 4 vCPUs, summing to 4.8 min.", "r²SCAN single point, 2 runs: 4 s (42 atoms, 60 k-points, cell with vacuum) and 4 s (14 atoms, 840 k-points) on one H100 GPU.", "r²SCAN single point, 8 runs: from 51 s (14 atoms, 840 k-points) to 2.7 min (56 atoms, 50 k-points, cell with vacuum) on 16 vCPUs (Intel Xeon), summing to 13 min.", "Together these used 9.9 vCPU-hours and 8 s of an H100.", "These runs were for 7 cuts of its faces together."]}}